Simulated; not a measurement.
{"formula": "AgAsSe2", "space_group": "R-3m", "property": "the gap in a hybrid whose share of exact exchange follows the crystal's screening", "method": {"name": "a dielectric-dependent hybrid, starting from the crystal as relaxed in r²SCAN", "program": "dft", "run_in": "DD-r²SCANH with spin–orbit coupling", "in_general": "DD-r²SCANH is r²SCAN with a share 1/ε∞ of exact exchange at every range. Elements beyond Ni bring spin–orbit coupling, except beside some lanthanides. Zero-point motion, narrowing wide gaps by up to 1 eV, is omitted. Allowing for both, over 39 solids (Riemelmoser et al., 2026, Nat. Commun. 17, 8323) its mean error was 0.1 eV for gaps under 4.5 eV and 0.4 above. HSE06 rivals it only below 2 eV. The DFT code gives the permittivity and the levels, and our own scripts find the band edges among them.", "caveats": ["This hybrid has no fitted number, but its authors chose r²SCAN as its base by agreement with measured band gaps, and this crystal may have been among those compared."]}, "notes": ["The DFT code calculated the crystal as relaxed in r²SCAN, with no atom moved, in the dielectric-dependent hybrid DD-r²SCANH, which here is r²SCAN with 3.6% exact exchange at every range."], "caution": "Some of these results are doubtful; see the notes after them.", "structure": {"cell": {"a": 3.892, "c": 19.619}, "sites": [["Ag", "3a", 0, 0, 0], ["As", "3b", 0, 0, 0.5], ["Se", "6c", 0, 0, 0.2454]], "relaxed_in": "r²SCAN", "starting_structure": "a measured one from the Crystallography Open Database"}, "values": {"band_gap_by_DD-r²SCANH_in_eV": 0.22, "excess_of_the_least_direct_gap_over_the_band_gap_by_DD-r²SCANH_in_eV": 0.82, "electronic_permittivity_by_r²SCAN": 28.12}, "notes_on_the_results": {"notes": ["That share is the inverse of the electronic permittivity, which by perturbation theory in r²SCAN is 28.1, the mean of the principal values 19.2, 32.6 and 32.6. One share is a rough description of screening that differs so much by direction.", "Band gap in DD-r²SCANH, with spin–orbit coupling: 0.22 eV, indirect, from a point near k = (0.21, 0.21, 0) to a point near k = (0, 0.18, 0.35). The least direct gap is 1.05 eV, at a point near k = (0, 0.18, 0.19). Without the coupling the band gap is 0.23 eV. Here k is in the reciprocal axes of the conventional cell."]}, "run_times": {"this_calculation": ["r²SCAN DFPT permittivity and Born charges with their ground state (4 atoms, 256 k-points, 2,048-point k-mesh for the field's response in a reduced basis, 4,840-point k-mesh for the sum of the electric susceptibility): 2.7 min on 16 vCPUs (AMD EPYC).", "r²SCAN-based global hybrid single point, 2 runs (4 atoms, 196 k-points): 9 s each on 16 vCPUs (AMD EPYC).", "r²SCAN-based global hybrid single point with band energies (4 atoms, 196 k-points, bands at 8 k-points): 40 s on 16 vCPUs (AMD EPYC).", "r²SCAN+SOC single point with band energies (4 atoms, 196 k-points, with a search for the band edges over many further k-points): 29 s on 16 vCPUs (AMD EPYC).", "r²SCAN-based global hybrid+SOC single point (4 atoms, 196 k-points): 41 s on 16 vCPUs (AMD EPYC).", "r²SCAN-based global hybrid+SOC single point with band energies (4 atoms, 196 k-points, bands at 3 k-points): 2.1 min on 16 vCPUs (AMD EPYC).", "Together these used 1.8 vCPU-hours."]}}